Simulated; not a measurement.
{"step": "Al(C2H5)2F* → Al(C2H5)2* + F*", "face": "D0₂₃-ZrAl₃(110)", "about": "Part of a network of reactions for the thermal atomic layer deposition of ZrAl3 on itself. The slab was cut from the crystal at rev-vdW-DF2's lattice (a = 4.007, c = 17.296 Å), and is 8.6 Å thick, with its lowest 57% of atoms held and Al outermost. In rev-vdW-DF2 it had the lowest surface energy of 26 endings of 5 low-index faces that aren't polar, each in its smallest cell, at chemical potentials midway between those of the film's equilibria with its two neighbouring solids. In rev-vdW-DF2's tests of this slab with Cl, CO and an adatom, a finer k-mesh than the energies' moved an energy of adsorption by up to 0.03 eV (1.9%), a wider cell (where the site was the same) by 0.01 eV (0.7%), and more held layers by 0.05 eV (3.6%), where the percentages are of those energies' mean size. The film is taken to be this form of the crystal, though it may grow in another, or be amorphous.", "method": "Plane-wave PAW DFT in our DFT code. rev-vdW-DF2 made the structures and vibrations, from starts that learned potentials proposed, and r²SCAN+rVV10, optB88-vdW and RPBE are single points on those structures. optB88-vdW is close kin to rev-vdW-DF2, so their agreement shows little, and RPBE has no dispersion, so it binds large fragments too weakly. A star marks what is adsorbed. Each fragment is alone in its cell on a clean face, where a film that grows is crowded and rough. Energies are electronic, with no zero-point energy unless they say so. The slab is Al66Zr18, with its lowest 48 atoms held, in a cell of 1.47 nm² by 27.5 Å, with a dipole correction. Its k-mesh is 2×2 shifted for structures and 3×3 shifted for energies, which are extrapolated from a Gaussian smearing of 0.2 eV. Each energy had a search for lower electronic states. rev-vdW-DF2's also tested for a magnet, and the other methods have spin only where it found one. Wavenumbers are with the slab held still, so by the reduced mass the stretch of a bond to one of its atoms is too low, by up to about half where that atom is much the lighter. Reactants and products are each at their lowest found, and apart, from runs that aren't among those timed here. Free molecules and solids were relaxed in rev-vdW-DF2 too, in cells and meshes of their own, and each method has one cutoff for them and the slab. Atoms count as bonded within 1.22 times the sum of their covalent radii plus 0.1 Å, and hollows of different stacking aren't told apart.", "search": "The learned potential PET-MAD began 18 scans and 40 guesses with the bonds half made, and refined the lowest, which it also tried at 24 other places. Another learned potential climbed from 32 copies of the lowest tops. DFT tried 4 of the lowest paths, and a lower one may exist. Moves between sites and conformers are taken to be faster than the step. One calculator jumped between all these structures, which is the likely cause of any warning on its trajectory's energy.", "known_errors": ["Against 15 barriers of small molecules on Ru, Rh, Ir and NiAl, derived from measurements (three are those of functionals that match molecular beams, one of them RPBE), the mean absolute error was 0.41 eV (46% of the mean size) in rev-vdW-DF2, 0.50 (55%) in r²SCAN+rVV10, 0.35 (39%) in optB88-vdW and 0.16 (18%) in RPBE. On average rev-vdW-DF2 put the 7 from the gas 0.56 eV (77%) too low, the 5 splittings on the surface 0.29 eV (31%) too low and the 3 recombinations 0.28 eV (22%) too high. In rev-vdW-DF2, 29 differences between them of over 0.2 eV (0.87 on average) were 58% off, and 86% had the right sign. So rev-vdW-DF2 missed our pass mark (0.2 eV and 25%, with differences under 50% off and 85% right in sign). RPBE met it. Trends between faces are barely tested. No measured case had a halogen, a precursor or a large ligand, or was on Mo or a silicide.", "In all 26 whole reactions that were checked against tabulated enthalpies (of metal halides, carbonyls and RuO₄), all four methods put the way from the gaseous precursor to the film too far uphill, by a mean 1.6 to 1.9 eV a molecule (47% to 57% of the mean size). Their spread doesn't show this error, and how it's shared among the steps is unknown.", "A random 162 steps were searched again on PET-MAD alone, about three times as hard and from another seed. In rev-vdW-DF2 its top was over 0.1 eV lower (about 14% of a typical barrier) in 24, and that much higher in 11. Only 10 of the lower ones were converged saddles that lead to the products, and those were at most 0.5 eV lower.", "As a test of the program alone, VASP made r²SCAN+rVV10 single points on the same structures for 1099 steps of smaller fragments without spin. Its barriers differed from our DFT code's by a mean 0.004 eV (0.6% of their mean size), and by at most 0.03."], "outcome": "The top is a saddle that was converged on DFT's forces, with a negative curvature along its mode. DFT relaxations from its two sides gave the structures before and after it. Those could stop at 0.05 eV/Å, so either may be a shelf and no true minimum.", "top_above_the_reactants_eV": {"rev-vdW-DF2": 0.41, "r²SCAN+rVV10": 0.52, "optB88-vdW": 0.43, "RPBE": 0.42, "range": "0.11 eV, 25% of their mean size (0.11 eV without RPBE)"}, "top_above_the_free_molecule_eV": {"rev-vdW-DF2": -1.28, "r²SCAN+rVV10": -1.43, "optB88-vdW": -1.26, "RPBE": -0.29, "range": "1.14 eV, 107% of their mean size (0.17 eV without RPBE)", "signs": "agree"}, "rates": {"about": "By transition-state theory, at kT/h over the highest in free energy of the top and the two sides, with no tunnelling, diffusion or count of equivalent paths. Where two fragments meet, a constant is per site, and is to be multiplied by both coverages. The adsorbate's atoms vibrate harmonically on a rigid slab, with imaginary modes and those under 50 cm⁻¹ raised to that, which understates the entropy of what is loosely bound.", "°C": [200, 300, 400], "forward": {"rev-vdW-DF2_zero_point_change_to_the_top_eV": -0.02, "rev-vdW-DF2_prefactor_over_the_top_at_300_°C_per_s": "5.6e+12", "log10_rate_constant_per_s": {"rev-vdW-DF2": [8.5, 9.3, 9.8], "r²SCAN+rVV10": [7.4, 8.3, 9.0], "optB88-vdW": [8.3, 9.1, 9.7], "RPBE": [8.4, 9.2, 9.7], "range": [1.1, 1.0, 0.8], "range_without_RPBE": [1.1, 1.0, 0.8]}}, "from_the_gas": {"about": "Of an ideal gas that is trapped at every collision, and then either leaves or takes this step, on 15 sites a nm².", "collisions_per_site_and_s_at_10_Pa": [7900.0, 7200.0, 6600.0], "log10_chance_per_collision": {"rev-vdW-DF2": [0.0, 0.0, 0.0], "r²SCAN+rVV10": [0.0, 0.0, 0.0], "optB88-vdW": [0.0, 0.0, 0.0], "RPBE": [-3.1, -3.5, -3.7], "range": [3.1, 3.5, 3.7], "range_without_RPBE": [0.0, 0.0, 0.0]}}}, "in_rev-vdW-DF2": {"apart": {"Al(C2H5)2F*": "Al to 2 Al and 1 Zr; C to 1 Al; F to 1 Al", "F*": "F to 2 Al"}, "along_the_path": {"before": {"eV_against_the_top_on_the_structures_mesh": -0.35, "parting_Al1–F16_Å": 1.9, "bonded": "Al to 2 Al and 1 Zr; C to 1 Al; F to 1 Al"}, "top": {"eV_against_the_top_on_the_structures_mesh": 0.0, "parting_Al1–F16_Å": 3.25, "bonded": "Al to 3 Al and 1 Zr; C to 1 Al; F to 1 Al"}, "after": {"eV_against_the_top_on_the_structures_mesh": -0.19, "parting_Al1–F16_Å": 3.71, "bonded": "Al to 3 Al and 1 Zr; C to 1 Al; F to 2 Al"}}, "at_the_top": {"bonds_to_the_slab_Å": {"Al1–Al(s)": [2.65, 2.88, 3.04], "Al1–Zr(s)": [2.79], "C9–Al(s)": [2.19], "F16–Al(s)": [1.74]}, "own_bonds_Å": {"Al1–C2": 1.99, "C2–C5": 1.54, "Al1–C9": 2.25, "C9–C12": 1.54}, "bader_charge_e": -1.42, "bader_charges_e": {"Al1": 1.06, "C2": -0.65, "C5": 0.02, "C9": -0.86, "C12": 0.02, "F16": -0.92}, "work_function_eV": {"clean": 4.21, "with_it": 4.13}, "d_band_centre_of_the_bonded_atoms_when_clean_eV": 1.24, "largest_move_of_a_slab_atom_Å": 0.21, "wavenumbers_cm-1": "81i 37 56 71 97 98 119 128 137 180 184 227 238 262 296 362 488 511 580 622 869 897 931 933 966 970 1161 1165 1192 1206 1360 1369 1375 1396 1426 1434 1446 1451 2882 2903 2906 2907 2913 2947 2964 2967 2969 2985", "structure_Å": "Al1 0.00 0.00 1.26; C2 0.20 1.00 2.96; H3 -0.05 0.36 3.82; H4 -0.55 1.82 2.97; C5 1.61 1.60 3.12; H6 1.71 2.19 4.05; H7 1.87 2.26 2.28; H8 2.39 0.81 3.16; C9 0.25 -2.08 2.06; H10 0.98 -1.54 2.70; H11 0.78 -3.05 1.93; C12 -1.07 -2.34 2.82; H13 -0.90 -2.80 3.80; H14 -1.72 -3.01 2.24; H15 -1.65 -1.41 2.98; F16 -3.22 0.23 1.59; Zr(s) -0.24 0.43 -1.49; Al(s) -2.65 0.95 0.11; Al(s) 2.40 -0.10 -0.34; Al(s) 0.32 -2.24 -0.12"}}, "notes": ["Al(C2H5)2* has no energy, as it relaxed to Al(C2H5)* + C2H5*.", "No barrier was sought between the gas and its adsorbed state."], "run_times": ["a search for a fragment's poses with the learned potential PET-MAD (100 atoms): 995 s on 16 vCPUs (AMD EPYC).", "a search for a step's saddles with the learned potential PET-MAD (100 atoms): 663 s on 16 vCPUs (AMD EPYC).", "rev-vdW-DF2 search for a saddle and its ends in our DFT code, with the learned potential PET-MAD choosing the steps, 2 runs (100 atoms): 694 to 727 s each on 16 vCPUs (AMD EPYC, Intel Xeon).", "rev-vdW-DF2 relaxation of a slab in our DFT code (84 atoms): 34 s on 16 vCPUs (Intel Xeon).", "rev-vdW-DF2 single point on a slab in our DFT code, with a search for lower electronic states, 3 runs (84 to 100 atoms): 20 to 598 s each on 16 vCPUs (AMD EPYC, Intel Xeon).", "r²SCAN+rVV10 single point on a slab in our DFT code, with a search for lower electronic states, 2 runs (84 to 100 atoms): 112 to 437 s each on 16 vCPUs (AMD EPYC, Intel Xeon).", "optB88-vdW single point on a slab in our DFT code, with a search for lower electronic states, 2 runs (84 to 100 atoms): 58 to 71 s each on 16 vCPUs (AMD EPYC).", "RPBE single point on a slab in our DFT code, with a search for lower electronic states, 2 runs (84 to 100 atoms): 30 to 35 s each on 16 vCPUs (AMD EPYC).", "searches for saddles and their ends with a learned potential, and not DFT (100 atoms): 26 s on one shared H100.", "rev-vdW-DF2 force constants of an adsorbate by finite differences in our DFT code, 3 runs (100 atoms): 451 to 785 s each on 16 vCPUs (AMD EPYC)."]}